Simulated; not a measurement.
{"formula": "Zn(AsF6)2", "space_group": "P-1", "property": "Seebeck coefficient against doping and temperature", "of": {"carriers": "electrons"}, "method": {"name": "Boltzmann equation at a constant relaxation time, on HSE06's bands with spin–orbit coupling, as our own script fitted them to its levels and r²SCAN's", "program": "The DFT code and BoltzTraP2 26.3.1", "known_error": "In our only tests with gaps over 1 eV in r²SCAN, on three oxides and TiCoSb, whose gaps reach 2.2 eV, it fell short of all 14 measured coefficients, typically by a third."}, "notes": ["BoltzTraP2 interpolated the bands from 232 k-points that symmetry leaves distinct, and misses further points near the edges by about 2 meV.", "Each mass is that of one parabolic band with as many electrons and the same conductivity or Seebeck coefficient.", "The values without an axis are for grains of all orientations side by side. In so low a symmetry the axes are the conductivity's principal ones, which are found anew at each doping and temperature.", "While one sign of carrier conducts, the coefficient depends on how the relaxation time changes with energy, and not on its length. The second set of values has scattering in proportion to the density of states, which in doped crystals missed measurements by more, nearly always falling short, and sometimes had the wrong sign.", "The highest power factor is sought among the dopings of 10¹⁷ to 10²¹ per cm³ that give the coefficient the carriers' own sign, and leave the Fermi level within 0.5 eV of the gap.", "Doping only moves the Fermi level in the static crystal's bands, which is crude at 10²¹ per cm³. Phonon drag and polarons are left out, and whether the crystal can be so doped or so heated isn't calculated.", "The remaining notes are on the crystal's structure and ground state.", "The gap of a halide in r²SCAN+rVV10 is typically 25 to 35% too narrow, by our tests."], "structure": {"cell": {"a": 4.804, "b": 5.192, "c": 8.325, "alpha": 74.56, "beta": 89.83, "gamma": 62.46}, "sites": [["Zn", "1a", 0, 0, 0], ["As", "2i", 0.2598, 0.5072, 0.7388], ["F", "2i", 0.0206, 0.2723, 0.4304], ["F", "2i", 0.0051, 0.7221, 0.8674], ["F", "2i", 0.0758, 0.2701, 0.7987], ["F", "2i", 0.437, 0.7295, 0.7132], ["F", "2i", 0.4753, 0.7338, 0.0648], ["F", "2i", 0.4846, 0.736, 0.3586]], "relaxed_in": "r²SCAN+rVV10", "starting_structure": "a guess, made by putting other elements into another crystal's structure, and relaxing or resizing it with learned potentials"}, "values": {"net_doping_per_cm3": [1e+18, 1e+19, 1e+20, 1e+21], "seebeck_coefficient_microvolt_per_K": {"300 K": [-456, -262, -98, -23], "600 K": [-547, -350, -167, -45], "900 K": [-601, -404, -214, -66]}, "seebeck_coefficient_with_scattering_by_density_of_states_microvolt_per_K": {"300 K": [-404, -214, -65, -18], "600 K": [-494, -298, -120, -30], "900 K": [-546, -349, -162, -43]}, "seebeck_coefficient_by_axis_microvolt_per_K": {"best conducting": {"300 K": [-457, -263, -100, -27], "600 K": [-551, -354, -172, -52], "900 K": [-609, -411, -222, -74]}, "second": {"300 K": [-456, -262, -100, -27], "600 K": [-550, -354, -171, -51], "900 K": [-607, -410, -220, -73]}, "third": {"300 K": [-452, -258, -93, 5], "600 K": [-536, -339, -152, 0], "900 K": [-578, -380, -186, -11]}}, "conductivity_over_relaxation_time_1e18_per_ohm_m_s": {"300 K": [0.037, 0.37, 3.6, 27], "600 K": [0.036, 0.35, 3.4, 26], "900 K": [0.034, 0.33, 3.3, 26]}, "conductivity_over_relaxation_time_by_axis_1e18_per_ohm_m_s": {"best conducting": {"300 K": [0.045, 0.45, 4.4, 38], "600 K": [0.044, 0.44, 4.3, 38], "900 K": [0.042, 0.42, 4.2, 37]}, "second": {"300 K": [0.039, 0.39, 3.7, 32], "600 K": [0.037, 0.37, 3.6, 32], "900 K": [0.036, 0.36, 3.5, 31]}, "third": {"300 K": [0.028, 0.28, 2.6, 10], "600 K": [0.026, 0.26, 2.4, 9.7], "900 K": [0.022, 0.22, 2.1, 9.1]}}, "fermi_level_above_the_conduction_band_bottom_eV": {"300 K": [-0.07, -0.01, 0.1, 0.41], "600 K": [-0.2, -0.08, 0.07, 0.4], "900 K": [-0.35, -0.17, 0.03, 0.4]}, "conductivity_mass_in_electron_masses": {"300 K": [0.75, 0.76, 0.79, 1.1], "600 K": [0.79, 0.79, 0.82, 1.1], "900 K": [0.84, 0.84, 0.87, 1.1]}, "seebeck_mass_in_electron_masses": {"300 K": [0.74, 0.75, 0.76, 0.77], "600 K": [0.76, 0.76, 0.77, 0.76], "900 K": [0.77, 0.77, 0.78, 0.75]}, "highest_power_factor_over_relaxation_time_1e10_W_per_m_K2_s": {"300 K": 3.6, "600 K": 9.8, "900 K": 17}, "doping_at_that_power_factor_per_cm3": {"300 K": 6e+19, "600 K": 2e+20, "900 K": 3e+20}, "seebeck_coefficient_at_that_power_factor_microvolt_per_K": {"300 K": -130, "600 K": -136, "900 K": -146}, "gap_of_these_bands_eV": 7.03}, "ground_state": {"method": "r²SCAN+rVV10", "program": "dft", "energy_above_hull_meV_per_atom": 0, "magnetic_order": "none"}, "notes_on_the_results": {"notes": ["The bands are r²SCAN's, corrected by a fit to HSE06's own levels at 44 k-points. Near the edges the fit misses a point that is left out of it by about 7 meV, on average.", "The bands have a gap of 7.03 eV, against a gap of 5.38 eV in r²SCAN with spin–orbit coupling.", "Within 0.3 eV of their bottom, the conduction bands have minima at Γ (one valley)."]}, "run_times": {"this_property": ["r²SCAN single point (15 atoms, 60 k-points): 11 s on 4 vCPUs (AMD EPYC).", "r²SCAN single point (15 atoms, 224 k-points): 12 s on 16 vCPUs (AMD EPYC).", "r²SCAN single point with band energies, 2 runs (15 atoms, 60 k-points): 5 s (bands at 51 k-points) and 9 s (bands at 192 k-points) on 16 vCPUs (AMD EPYC).", "r²SCAN single point with band energies (15 atoms, 60 k-points, bands at 15 k-points): 10 s on 4 vCPUs (AMD EPYC).", "r²SCAN+SOC single point with band energies, 7 runs (15 atoms, 60 k-points): from 11 s (bands at 4 k-points) to 31 s (bands at 63 k-points) on 16 vCPUs, summing to 2.0 min.", "Gaussian-process model of a hybrid's correction to the bands, 3 runs: 2 s each on 4 vCPUs (AMD EPYC), summing to 6 s.", "HSE06+SOC single point with band energies, 2 runs (15 atoms, 24 k-points, light settings): 61 s (bands at 18 k-points) and 86 s (bands at 12 k-points) on 16 vCPUs (AMD EPYC).", "BoltzTraP2, band interpolation and Boltzmann transport (15 atoms, 16 bands, 232 irreducible k-points): 12 s on 4 vCPUs (AMD EPYC).", "BoltzTraP2, band interpolation and search for valleys (15 atoms, 16 bands, 232 irreducible k-points): 6 s on 4 vCPUs (AMD EPYC).", "Together these used 81 vCPU-minutes."]}}